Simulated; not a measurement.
{"formula": "Ti4Fe5Al", "space_group": "P4/mmm", "property": "optical response and colour of a metal", "method": {"name": "r²SCAN", "program": "dft", "known_error": "In our tests on 21 metals, its reflectance near 633 nm missed the measured one by 4 percentage points in the median, but by 19 to 28 in copper, TiN and AuAl₂, and in an earlier test by 38 in VN."}, "notes": ["The spectrum is that of independent particles, without local fields or spin–orbit coupling. The free electrons' damping isn't calculated, but taken as 0.1 eV. The transitions between bands are smeared by 0.1 eV, and their lifetimes, which would smooth peaks and dips, are left out.", "A reflectance is a flat surface's at normal incidence, and the colour is that of its mirror reflection in daylight. They and ε are means over polarisations. The film is free-standing and has that mean ε, and the sunlight is AM1.5G. The sphere is far smaller than the wavelength, and a value for a range is a mean over photon energy.", "The lowest plasmon is taken as the first energy at which ε₁ rises through zero with an ε₂ under 2, or under 5 if that zero is sharp. The strongest peak of energy loss can lie far higher. Over 8 eV ε₁ often grazes zero, so the plasmon can be many eV wide, and another zero could have counted. Its energy hasn't been tested against measurement.", "The remaining notes are on the crystal's structure and ground state.", "r²SCAN puts the magnetic metals Cr, Fe and Co too low in energy beside many of their compounds, so one that has been made can seem unstable, most of all where that element is among its competing phases."], "values": {"unscreened_plasma_energy_of_free_electrons_eV": 3.58, "least_unscreened_plasma_energy_over_polarisations_eV": 2.27, "polarisation_of_plasmon_and_onset": "across c", "lowest_plasmon_eV": 16.82, "interband_onset_eV": null, "reflectance_percent": {"450 nm": 59, "550 nm": 58, "633 nm": 56, "650 nm": 56}, "permittivity_at_633_nm": {"ε1": 22, "ε2": 32}, "interband_ε2": {"0.5 eV": 23, "0.75 eV": 12, "1 eV": 8.9, "1.25 eV": 19, "1.5 eV": 25, "2 eV": 33, "3 eV": 29, "5 eV": 11}, "colour_CIELAB": {"L*": 81, "a*": -1, "b*": -1, "C*": 1}, "sunlight_absorbed_by_an_opaque_piece_percent": 45, "daylight_through_a_10_nm_film_percent": 12, "width_of_hyperbolic_range_eV": 0.0, "absorption_of_a_small_sphere_in_water_um2_per_um3": {"400 to 700 nm": 6.9, "700 to 1350 nm": 2.3}, "mean_interband_ε2_from_800_to_2500_nm": 17}, "structure": {"cell": {"a": 2.924, "c": 14.538}, "sites": [["Ti", "2g", 0, 0, 0.102], ["Ti", "2g", 0, 0, 0.306], ["Fe", "1c", 0.5, 0.5, 0], ["Fe", "2h", 0.5, 0.5, 0.2003], ["Fe", "2h", 0.5, 0.5, 0.4005], ["Al", "1b", 0, 0, 0.5]], "relaxed_in": "r²SCAN", "starting_structure": "a calculated one from the Alexandria database"}, "ground_state": {"method": "r²SCAN", "program": "dft", "energy_above_hull_meV_per_atom": 50, "magnetic_order": "none"}, "notes_on_the_results": {"notes": ["The free electrons' plasma energy is 3.58 eV (4.1 across c and 2.3 along c). The plasmon is given for light polarised across c, where the crystal conducts best. That polarisation's ε₁ first rises through zero at 0.74 eV, but with an ε₂ of 8.8 that is too damped to count as a plasmon. The lowest zero that is sharp, or has little loss, is the plasmon at 16.82 eV.", "Up to 8 eV, the mean ε₂ of the transitions between bands has local peaks of 34 at 2.4 eV, 23 at 4.4 eV and 5.1 at 7.1 eV. For light polarised across c, the ε₂ of the transitions between bands is already over 1 at 0.3 eV, the lowest energy that is looked at, so no onset is given. A clear window, in which it stays under 1 just above the plasmon, is looked for only where the plasmon lies under 5 eV.", "At 633 nm, depending on the polarisation, it reflects 58% across c and 54% along c, a contrast of 4 points.", "Between 0.5 and 5 eV, a small sphere of it in water absorbs with its most prominent peak at 0.72 eV, where its cross-section for each volume is 6.3 μm² per μm³ and ε is −1.9 + 9.1i for the polarisation that absorbs most. By 5 eV that cross-section has risen further, to 35. The sphere's plasmon needs ε₁ near −3.5 and a small ε₂.", "From 0.31 eV to 0.73 eV, ε₁ is negative for one polarisation and positive for another. But to count as hyperbolic it has to be larger in size than ε₂ in both, and no such range is 0.05 eV wide. Within that stretch it comes nearest at 0.44 eV, where ε is −59 + 27i across c and 29 + 52i along c."]}, "run_times": {"this_property": ["r²SCAN single point with independent-particle optics (10 atoms, 484 k-points, 242-point k-mesh for the optics, 151 bands, k·p interpolation between the k-points): 2.4 min on 4 vCPUs (AMD EPYC)."]}}